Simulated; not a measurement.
{"series": "The B step (close-packed, with a triangular microfacet) on Al₃Sc(111)", "what_changes": "the terraces' width", "about": "These values are gathered from the members' own records, and the series may have further members that aren't given here. A pair of members is compared in the methods that have both. The methods disagree on it if two put it in opposite orders, each by more than any stated margin, and it's otherwise too close to tell if one is within that margin. Signs are counted likewise. A percentage is null where the mean size is within the margin. Agreement between methods doesn't show that they're right.", "quantities": [{"quantity": "the step's energy, in meV/Å, with its lowest ending and the chemical potentials midway", "methods_and_checks": ["Single points in VASP on PBEsol's structures, each stretched to the method's own bulk lattice, at 0 K and with no reconstruction. The slabs are about 18 Å thick, with 0.3 eV of smearing. The method missed our check against 13 measured step energies: r²SCAN+rVV10 was within 20% on Cu, Ag, Pt and Pb, but far off on TiN(111) and Nb(110). Its dipoles were 28% and 76% under two measured ones."], "members": [{"member": "8.3 Å, on (221)", "r²SCAN+rVV10": 104.5, "PBEsol": 108.7, "RPBE": 91.6, "LDA": 103.9}, {"member": "13.3 Å, on (332)", "r²SCAN+rVV10": 104.0, "PBEsol": 106.3, "RPBE": 88.6, "LDA": 100.8}], "agreement": {"margin": 3.0, "all methods": {"on_each_member's_sign": {"agree": 2, "disagree": 0}, "on_each_pair's_order": {"agree": 0, "disagree": 0, "too_close_to_tell": 1}}, "PBEsol against r²SCAN+rVV10": {"on_each_member's_sign": {"agree": 2, "disagree": 0}, "on_each_pair's_order": {"agree": 0, "disagree": 0, "too_close_to_tell": 1}, "mean_difference": 3.25, "mean_absolute_difference_as_percent_of_the_mean_size": 3.1, "mean_absolute_difference_in_changes_between_members_as_percent_of_their_mean_size": null}, "RPBE against r²SCAN+rVV10": {"on_each_member's_sign": {"agree": 2, "disagree": 0}, "on_each_pair's_order": {"agree": 0, "disagree": 0, "too_close_to_tell": 1}, "mean_difference": -14.2, "mean_absolute_difference_as_percent_of_the_mean_size": 13.6, "mean_absolute_difference_in_changes_between_members_as_percent_of_their_mean_size": null}, "LDA against r²SCAN+rVV10": {"on_each_member's_sign": {"agree": 2, "disagree": 0}, "on_each_pair's_order": {"agree": 0, "disagree": 0, "too_close_to_tell": 1}, "mean_difference": -1.9, "mean_absolute_difference_as_percent_of_the_mean_size": 1.8, "mean_absolute_difference_in_changes_between_members_as_percent_of_their_mean_size": null}}}, {"quantity": "the step's dipole, in debye for each period, with its lowest ending and the chemical potentials midway", "methods_and_checks": ["Single points in VASP on PBEsol's structures, each stretched to the method's own bulk lattice, at 0 K and with no reconstruction. The slabs are about 18 Å thick, with 0.3 eV of smearing. The method missed our check against 13 measured step energies: r²SCAN+rVV10 was within 20% on Cu, Ag, Pt and Pb, but far off on TiN(111) and Nb(110). Its dipoles were 28% and 76% under two measured ones."], "members": [{"member": "8.3 Å, on (221)", "r²SCAN+rVV10": 0.532, "PBEsol": 0.53, "RPBE": 0.533, "LDA": 0.283}, {"member": "13.3 Å, on (332)", "r²SCAN+rVV10": 0.537, "PBEsol": 0.288, "RPBE": 0.536, "LDA": 0.298}], "agreement": {"margin": 0.02, "all methods": {"on_each_member's_sign": {"agree": 2, "disagree": 0}, "on_each_pair's_order": {"agree": 0, "disagree": 0, "too_close_to_tell": 1}}, "PBEsol against r²SCAN+rVV10": {"on_each_member's_sign": {"agree": 2, "disagree": 0}, "on_each_pair's_order": {"agree": 0, "disagree": 0, "too_close_to_tell": 1}, "mean_difference": -0.126, "mean_absolute_difference_as_percent_of_the_mean_size": 23.5, "mean_absolute_difference_in_changes_between_members_as_percent_of_their_mean_size": null}, "RPBE against r²SCAN+rVV10": {"on_each_member's_sign": {"agree": 2, "disagree": 0}, "on_each_pair's_order": {"agree": 0, "disagree": 0, "too_close_to_tell": 1}, "mean_difference": 0.0, "mean_absolute_difference_as_percent_of_the_mean_size": 0.2, "mean_absolute_difference_in_changes_between_members_as_percent_of_their_mean_size": null}, "LDA against r²SCAN+rVV10": {"on_each_member's_sign": {"agree": 2, "disagree": 0}, "on_each_pair's_order": {"agree": 0, "disagree": 0, "too_close_to_tell": 1}, "mean_difference": -0.244, "mean_absolute_difference_as_percent_of_the_mean_size": 45.7, "mean_absolute_difference_in_changes_between_members_as_percent_of_their_mean_size": null}}}]}